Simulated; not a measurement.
{"subject": "Diffusion of C along the coincidence interface of Cu(111) with Al-terminated wurtzite AlN(0001)", "series": ["Solutes and the host's own atoms diffusing along the coincidence interface of Cu(111) with Al-terminated wurtzite AlN(0001), in which the moving element changes", "Diffusion of C along interfaces of Cu (fcc), in which the liner or cap changes"], "method": "Plane-wave PAW r²SCAN, at a cutoff of 510 eV, with no spin–orbit coupling, zero-point energy, tunnelling or entropy. The periodic cell has 163 sites and one defect, 9.1 Å from its images. Its size is fixed, as are the atoms at its second interface, 14.5 Å away through the Cu and 10.3 Å on the other side. The perfect crystal's cell has 108 sites, and meshes that are about as dense. A learned potential proposed the defect's forms and the hops between them, some of several atoms at once, from 4.5 Å into the Cu, where heights are negative, to 1.0 Å beyond the interface. The guest wasn't tried on the sites of the AlN or inside that, where it may lie lower. An optimiser of ours then relaxed on r²SCAN's forces the forms that might be lowest, and the forms and saddles of the lowest routes, aiming at 0.03 eV/Å, on 6 k-points and with a Gaussian smearing of 0.25 eV. Those runs had no spin. Hops in which atoms pass from site to site in a ring round the cell were left out. Each relaxed hop was traced from end to end, in steps that move no atom by more than about 1 Å, so a short one may have no points but its ends and its top. No frequencies were calculated. Each energy is a single point on 34 k-points, with a search for lower electronic states, extrapolated from a smearing of 0.15 eV. There the program solves a few k-points and interpolates to the rest, and the search's trials take a coarser mesh. The other methods are such single points on r²SCAN's deciding structures, on 34 k-points, scaled to their own volume of Cu: PBEsol (480 eV, lengths × 0.9964) and RPBE (480 eV, lengths × 1.0269). Lengths, charges and moments are r²SCAN's. A route is a chain of hops that carries C on without end, at least partly along the named direction, and its migration barrier is its highest point over that defect's lowest form. Each activation energy counts from the lowest state in its own cell, so where the interface binds the mover it can have a higher one than the crystal and still carry more. An activation energy adds the cost of forming that defect from the lowest state of C in the same cell, with the host's atoms taken from or given to the perfect crystal. C was made to travel only as an interstitial.", "known_errors": "In random cases without a gap, a second search, twice as hard and on another potential, changed the easiest direction's value by 0.03 eV on average (2% of the mean value), and by over 0.1 eV in 4 of 32, and the other direction's by 0.02 eV on average (1% of the mean value), and by over 0.1 eV in 3 of 32. In tests, mostly of metals' grain boundaries, a new search in a cell of about twice the area changed the easiest direction's value by 0.15 eV on average (8% of the mean value), and by over 0.1 eV in 7 of 12, and the other direction's by 0.13 eV on average (6% of the mean value), and by over 0.1 eV in 3 of 11. One ordered boundary or interface at 0 K isn't a real one, which is more disordered and has many routes.", "lab_check": "This sort missed its lab check, of activation energies along wires' interfaces. Differences between liners or caps were off by 0.39 eV, or 128% of their measured size. Real liners and caps are often amorphous, and ours are crystals.", "clean_interface": {"method": "r²SCAN", "surface_cells_of_wire_and_partner": [13, 9], "angle_between_their_shortest_lattice_vectors_deg": 13.9, "wire_strain_percent": 0, "partner_principal_strains_percent": [-2.2, -2.2], "wire_thickness_A": 14.5, "partner_thickness_A": 10.4, "wire_atoms_in_a_full_layer": 13, "wire_atoms_added_at_the_interface": 0, "wires_outer_layers": [{"atoms": 13, "spacing_from_the_partners_first_layer_A": 2.35}], "pairs_across_the_interface": {"Cu-Al": {"shortest_A": 2.49, "within_3.04_A": {"pairs_per_nm2": 26.4, "mean_A": 2.69}}, "Cu-N": {"shortest_A": 2.97}}, "work_of_separation_J_m2": 3.15, "work_of_parting_one_layer_within_the_wire_J_m2": 2.78, "found_by": "learned potentials' searches over translations and the number of the wire's atoms, with the lowest forms relaxed in r²SCAN. The orientation and termination were chosen, and the interface was kept sharp."}, "in_the_perfect_crystal": [{"defect": "C on a site", "searched": {"PET-MAD": {"starts": 5, "forms": 1}, "r²SCAN": {"forms": 1}}, "forms": [{"form": "A", "C": {"neighbours_A": {"Cu": [1.89, 1.89, 1.89, 1.89, 2.04]}, "next_atom_beyond_those_A": 2.96, "Voronoi_volume_A3": 9.7, "from_the_nearest_Cu_site_A": 1.55, "Bader_charge_e": -0.89}, "over_the_lowest_form_eV": {"r²SCAN": 0.0}}], "lowest_form_over_the_lowest_state_of_C_here_eV": {"r²SCAN": 1.0, "PBEsol": 1.09, "RPBE": 0.93}}, {"defect": "C as an interstitial", "searched": {"PET-MAD": {"starts": 19, "forms": 1, "paths": 3}, "r²SCAN": {"forms": 1, "paths": 1}}, "forms": [{"form": "A", "C": {"neighbours_A": {"Cu": [1.9, 1.91, 1.91, 1.91, 1.91, 1.91]}, "next_atom_beyond_those_A": 3.13, "Voronoi_volume_A3": 6.9, "Bader_charge_e": -1.01}, "over_the_lowest_form_eV": {"r²SCAN": 0.0}}], "lowest_form_over_the_lowest_state_of_C_here_eV": {"r²SCAN": 0.0, "PBEsol": 0.0, "RPBE": 0.0}, "main_hops": [{"hop": 1, "between_forms": ["A", "A"], "atoms_that_move_A": [["C", 2.53]], "C_at_the_top": {"neighbours_A": {"Cu": [1.78, 1.78, 2.07, 2.07, 2.08, 2.08]}, "next_atom_beyond_those_A": 2.88, "Voronoi_volume_A3": 7.6, "Bader_charge_e": -0.94}, "top_over_its_two_ends_eV": {"r²SCAN": [1.16, 1.16]}, "top_over_the_lowest_form_eV": {"r²SCAN": 1.16}}], "lowest_route_in_any_direction": {"hops_in_a_repeat": 1, "repeat_A": 2.53, "highest_hop": 1, "migration_barrier_eV": {"r²SCAN": 1.16, "PBEsol": 1.2, "RPBE": 1.06}}}], "at_the_interface": [{"defect": "C on a site", "searched": {"PET-MAD": {"starts": 26, "forms": 10}, "r²SCAN": {"forms": 3}}, "forms": [{"form": "A", "C": {"height_A": -0.98, "neighbours_A": {"Cu": [1.95, 2.05, 2.09, 2.14], "Al": [2.09]}, "next_atom_beyond_those_A": 2.85, "Voronoi_volume_A3": 10.8, "from_the_nearest_Cu_site_A": 0.72, "Bader_charge_e": -1.32}, "over_the_lowest_form_eV": {"r²SCAN": 0.0}}, {"form": "B", "C": {"height_A": -0.99, "neighbours_A": {"Cu": [1.94, 2.05, 2.05, 2.07], "Al": [2.06]}, "next_atom_beyond_those_A": 2.87, "Voronoi_volume_A3": 10.6, "from_the_nearest_Cu_site_A": 1.11, "Bader_charge_e": -1.34}, "over_the_lowest_form_eV": {"r²SCAN": 0.01}}, {"form": "C", "C": {"height_A": -0.97, "neighbours_A": {"Cu": [1.95, 2.03, 2.07, 2.09], "Al": [2.07]}, "next_atom_beyond_those_A": 2.79, "Voronoi_volume_A3": 10.7, "from_the_nearest_Cu_site_A": 1.03, "Bader_charge_e": -1.33}, "over_the_lowest_form_eV": {"r²SCAN": 0.07}}], "lowest_form_over_the_lowest_state_of_C_here_eV": {"r²SCAN": 0.89, "PBEsol": 0.83, "RPBE": 0.96}}, {"defect": "C as an interstitial", "searched": {"PET-MAD": {"starts": 118, "forms": 28, "paths": 315}, "r²SCAN": {"forms": 7, "paths": 8, "further_tops_looked_at": 20}}, "forms": [{"form": "A", "C": {"height_A": -0.2, "neighbours_A": {"Cu": [1.89, 1.92, 1.93], "Al": [2.12, 2.17, 2.24]}, "next_atom_beyond_those_A": 2.73, "Voronoi_volume_A3": 8.9, "Bader_charge_e": -1.7}, "over_the_lowest_form_eV": {"r²SCAN": 0.0}}, {"form": "B", "C": {"height_A": -0.21, "neighbours_A": {"Cu": [1.88, 1.89, 1.99], "Al": [2.08, 2.18, 2.32]}, "next_atom_beyond_those_A": 2.71, "Voronoi_volume_A3": 8.9, "Bader_charge_e": -1.69}, "over_the_lowest_form_eV": {"r²SCAN": 0.3}}, {"form": "C", "C": {"height_A": -0.23, "neighbours_A": {"Cu": [1.86, 1.9, 1.97], "Al": [2.09, 2.11]}, "next_atom_beyond_those_A": 2.52, "Voronoi_volume_A3": 9.0, "Bader_charge_e": -1.64}, "atoms_between_sites": ["C", "Cu"], "host_atoms_well_off_their_sites": 1, "over_the_lowest_form_eV": {"r²SCAN": 0.51}}, {"form": "D", "C": {"height_A": -0.83, "neighbours_A": {"Cu": [1.81, 1.83, 2.03, 2.06], "Al": [2.04]}, "next_atom_beyond_those_A": 2.37, "Voronoi_volume_A3": 8.4, "Bader_charge_e": -1.38}, "over_the_lowest_form_eV": {"r²SCAN": 0.52}}, {"form": "E", "C": {"height_A": -0.86, "neighbours_A": {"Cu": [1.82, 1.82, 2.04, 2.05, 2.29], "Al": [2.06]}, "next_atom_beyond_those_A": 3.13, "Voronoi_volume_A3": 8.3}, "over_the_lowest_form_eV": {"r²SCAN": 0.52}}, {"form": "F", "C": {"height_A": -0.23, "neighbours_A": {"Cu": [1.86, 1.93, 1.97], "Al": [2.05, 2.21, 2.4]}, "next_atom_beyond_those_A": 2.69, "Voronoi_volume_A3": 9.0, "Bader_charge_e": -1.65}, "atoms_between_sites": ["C", "Cu"], "host_atoms_well_off_their_sites": 1, "over_the_lowest_form_eV": {"r²SCAN": 0.56}}], "lowest_form_over_the_lowest_state_of_C_here_eV": {"r²SCAN": 0.0, "PBEsol": 0.0, "RPBE": 0.0}, "main_hops": [{"hop": 1, "between_forms": ["F", "E"], "atoms_that_move_A": [["C", 1.27], ["Cu", 1.24], ["Cu", 0.97]], "C_at_the_top": {"height_A": -0.44, "neighbours_A": {"Cu": [1.82, 1.85, 1.98], "Al": [1.97]}, "next_atom_beyond_those_A": 2.52, "Voronoi_volume_A3": 9.3, "Bader_charge_e": -1.36}, "top_over_its_two_ends_eV": {"r²SCAN": [0.15, 0.18]}, "top_over_the_lowest_form_eV": {"r²SCAN": 0.7}}, {"hop": 2, "between_forms": ["C", "F"], "atoms_that_move_A": [["Cu", 1.39], ["Cu", 1.14], ["Cu", 1.1], ["Cu", 1.09], ["Cu", 1.07], ["Cu", 1.06], ["Cu", 1.06], ["Cu", 1.04], ["Cu", 1.02], ["Cu", 1.01], ["Cu", 1.01], ["Cu", 1.0], ["Cu", 0.98], ["C", 0.97], ["Cu", 0.91], ["Cu", 0.9], ["Cu", 0.88], ["Cu", 0.85], ["Cu", 0.85], ["Cu", 0.84], ["Cu", 0.84], ["Cu", 0.84], ["Cu", 0.83], ["Cu", 0.83], ["Cu", 0.82], ["Cu", 0.81], ["Cu", 0.81]], "C_at_the_top": {"height_A": -0.25, "neighbours_A": {"Cu": [1.84, 1.91, 2.11], "Al": [2.06, 2.18]}, "next_atom_beyond_those_A": 2.53, "Voronoi_volume_A3": 8.9, "Bader_charge_e": -1.66}, "top_over_its_two_ends_eV": {"r²SCAN": [0.23, 0.19]}, "top_over_the_lowest_form_eV": {"r²SCAN": 0.74}}, {"hop": 3, "between_forms": ["C", "D"], "atoms_that_move_A": [["C", 1.73], ["Cu", 1.14], ["Cu", 0.92], ["Cu", 0.89]], "C_at_the_top": {"height_A": -0.49, "neighbours_A": {"Cu": [1.83, 1.85, 1.88], "Al": [1.94]}, "next_atom_beyond_those_A": 2.76, "Voronoi_volume_A3": 9.6, "Bader_charge_e": -1.28}, "top_over_its_two_ends_eV": {"r²SCAN": [0.24, 0.24]}, "top_over_the_lowest_form_eV": {"r²SCAN": 0.76}}, {"hop": 4, "between_forms": ["A", "B"], "atoms_that_move_A": [["C", 2.83]], "C_at_the_top": {"height_A": -0.32, "neighbours_A": {"Cu": [1.83, 1.87, 2.06], "Al": [2.05]}, "next_atom_beyond_those_A": 2.28, "Voronoi_volume_A3": 9.2, "Bader_charge_e": -1.54}, "top_over_its_two_ends_eV": {"r²SCAN": [0.77, 0.46]}, "top_over_the_lowest_form_eV": {"r²SCAN": 0.77}}], "lowest_route_along_[-101]": {"hops_in_a_repeat": 7, "repeat_A": {"[-101]": 8.85, "[1-21]": 2.19}, "highest_hop": 4, "migration_barrier_eV": {"r²SCAN": 0.77, "PBEsol": 0.81, "RPBE": 0.7}}, "lowest_route_along_[1-21]": {"hops_in_a_repeat": 7, "repeat_A": {"[-101]": 8.85, "[1-21]": 2.19}, "highest_hop": 4, "migration_barrier_eV": {"r²SCAN": 0.77, "PBEsol": 0.81, "RPBE": 0.7}}}], "result": {"in the perfect crystal": {"carried_in_r²SCAN_by": "C as an interstitial", "activation_energy_eV": {"r²SCAN": 1.16, "PBEsol": 1.2, "RPBE": 1.06}}, "along [-101]": {"carried_in_r²SCAN_by": "C as an interstitial", "activation_energy_eV": {"r²SCAN": 0.77, "PBEsol": 0.81, "RPBE": 0.7}}, "along [1-21]": {"carried_in_r²SCAN_by": "C as an interstitial", "activation_energy_eV": {"r²SCAN": 0.77, "PBEsol": 0.81, "RPBE": 0.7}}, "segregation_energy_eV_negative_if_bound": {"r²SCAN": -0.73, "PBEsol": -0.56, "RPBE": -0.62}, "easiest_top_over_the_lowest_state_in_the_perfect_crystal_eV": {"r²SCAN": 0.03, "PBEsol": 0.25, "RPBE": 0.07}, "easiest_direction_less_the_perfect_crystal_eV": {"r²SCAN": -0.39, "PBEsol": -0.39, "RPBE": -0.36}, "agreement": "The methods agree on the sign. In r²SCAN, PBEsol and RPBE the activation energy is lower along the interface. They span 0.03 eV, or 8% of the largest.", "with_the_segregation_energy_counted": {"about": "That difference plus the segregation energy is the change in the activation energy of the flux of C, while it's dilute and in equilibrium with the perfect crystal. A strongly bound one soon fills its sites, and then gains less.", "easiest_direction_less_the_perfect_crystal_eV": {"r²SCAN": -1.12, "PBEsol": -0.95, "RPBE": -0.99}, "agreement": "The methods agree on the sign. In r²SCAN, PBEsol and RPBE that flux has a lower activation energy along the interface. They span 0.17 eV, or 15% of the largest."}, "log10_rates": {"about": "The common logarithm of (kT/h) exp(−E/kT), per second, with that activation energy as E. The prefactor is assumed, and entropies and correlation are left out, so it may be off by a few powers of ten.", "at_100_C": {"easiest direction": {"r²SCAN": 2.5, "PBEsol": 2.0, "RPBE": 3.4, "spread": 1.4}, "perfect crystal": {"r²SCAN": -2.8, "PBEsol": -3.3, "RPBE": -1.4, "spread": 1.9}}, "at_400_C": {"easiest direction": {"r²SCAN": 7.4, "PBEsol": 7.1, "RPBE": 7.9, "spread": 0.8}, "perfect crystal": {"r²SCAN": 4.5, "PBEsol": 4.2, "RPBE": 5.2, "spread": 1.0}}}}, "structures": {"of": "C as an interstitial, at the interface, relaxed in r²SCAN", "cell_A": [[8.849, 2.1896, 0.0], [-6.3207, 6.5687, 0.0], [0.0, 0.0, 24.834]], "interface_at_z_A": 12.42, "symbols": "Cu Cu Cu Cu Cu Cu Cu Cu Cu Cu Cu Cu Cu Al Al Al Al Al Al Al Al Al N N N N N N N N N Cu Cu Cu Cu Cu Cu Cu Cu Cu Cu Cu Cu Cu Cu Cu Cu Cu Cu Cu Cu Cu Cu Cu Cu Cu Cu Cu Cu Cu Cu Cu Cu Cu Cu Cu Cu Cu Cu Cu Cu Cu Cu Cu Cu Cu Cu Cu Cu Cu Cu Cu Cu Cu Cu Cu Cu Cu Cu Cu Cu Cu Cu Cu Cu Cu Cu Cu Cu Cu Cu Cu Cu Cu Cu Cu Cu Cu Cu Al Al Al Al Al Al Al Al Al N N N N N N N N N Al Al Al Al Al Al Al Al Al N N N N N N N N N Al Al Al Al Al Al Al Al Al N N N N N N N N N C", "lowest_form_A": [[5.02, 4.36, 23.67], [3.93, 6.62, 23.66], [2.53, 8.75, 23.65], [-1.42, 2.16, 23.68], [-2.51, 4.45, 23.75], [-3.72, 6.71, 23.68], [1.15, 2.27, 23.66], [-0.07, 4.35, 23.75], [-1.2, 6.51, 23.75], [3.81, 2.22, 23.67], [2.56, 4.34, 23.67], [1.36, 6.43, 23.68], [6.31, 2.04, 23.66], [5.48, 3.16, 21.19], [3.37, 5.35, 21.19], [2.53, 2.42, 21.19], [1.27, 7.54, 21.16], [0.42, 4.62, 21.19], [-0.42, 1.7, 21.16], [-1.68, 6.8, 21.19], [-2.52, 3.89, 21.19], [-4.64, 6.07, 21.16], [-0.42, 8.02, 21.77], [3.8, 3.64, 21.85], [-3.37, 7.29, 21.77], [1.68, 5.84, 21.77], [0.85, 2.91, 21.77], [2.53, 8.75, 21.7], [-1.26, 5.1, 21.88], [-2.1, 2.18, 21.77], [4.64, 6.56, 21.77], [6.31, 3.63, 0.88], [5.08, 5.86, 0.89], [-5.04, 5.89, 0.85], [-0.02, 1.49, 0.85], [-1.27, 3.66, 0.93], [-2.54, 5.89, 0.93], [2.5, 1.52, 0.87], [1.27, 3.7, 0.89], [0.03, 5.87, 0.93], [5.04, 1.48, 0.89], [3.8, 3.68, 0.9], [2.58, 5.88, 0.88], [1.28, 8.04, 0.85], [7.59, 2.98, 2.94], [-2.53, 2.97, 2.96], [-3.8, 5.17, 2.95], [1.26, 0.79, 2.94], [0.01, 2.98, 2.96], [-1.26, 5.17, 2.97], [-2.53, 7.36, 2.96], [2.53, 2.98, 2.95], [1.28, 5.17, 2.96], [0.0, 7.37, 2.96], [5.06, 2.98, 2.95], [3.8, 5.17, 2.95], [2.53, 7.36, 2.94], [-2.53, 4.48, 5.01], [-3.79, 6.66, 5.0], [1.27, 2.28, 5.0], [0.0, 4.48, 5.02], [-1.26, 6.66, 5.02], [3.8, 2.28, 5.01], [2.53, 4.47, 5.01], [1.26, 6.66, 5.02], [6.33, 2.29, 5.0], [5.06, 4.47, 5.0], [3.78, 6.66, 5.01], [2.53, 8.85, 4.99], [-1.26, 2.29, 5.0], [-1.28, 3.79, 7.06], [-2.53, 5.97, 7.07], [2.54, 1.59, 7.05], [1.26, 3.77, 7.06], [0.0, 5.96, 7.11], [5.08, 1.59, 7.07], [3.8, 3.78, 7.05], [2.52, 5.95, 7.08], [1.27, 8.15, 7.06], [6.32, 3.78, 7.05], [5.05, 5.97, 7.06], [-5.06, 5.96, 7.06], [-0.0, 1.6, 7.04], [-0.03, 3.11, 9.08], [-1.28, 5.28, 9.18], [-2.5, 7.47, 9.12], [2.55, 3.1, 9.08], [1.26, 5.24, 9.17], [0.01, 7.46, 9.15], [5.06, 3.09, 9.11], [3.8, 5.26, 9.12], [2.52, 7.43, 9.1], [7.57, 3.08, 9.09], [-2.54, 3.08, 9.12], [-3.79, 5.26, 9.11], [1.27, 0.9, 9.06], [1.25, 2.52, 11.05], [-0.02, 4.61, 11.27], [-1.25, 6.77, 11.28], [3.82, 2.42, 11.19], [2.55, 4.61, 11.25], [1.26, 6.76, 11.22], [6.31, 2.38, 11.2], [5.06, 4.57, 11.29], [3.81, 6.74, 11.18], [2.5, 8.91, 11.08], [-1.29, 2.38, 11.17], [-2.53, 4.55, 11.27], [-3.74, 6.74, 11.11], [-0.42, 7.97, 13.58], [3.8, 3.59, 13.61], [2.84, 0.68, 13.64], [1.7, 5.77, 13.59], [0.87, 2.75, 13.6], [2.61, 8.76, 13.67], [-1.27, 5.05, 13.59], [6.74, 4.32, 13.62], [-4.21, 4.31, 13.64], [5.48, 3.1, 14.25], [3.38, 5.28, 14.26], [2.56, 2.4, 14.31], [1.29, 7.5, 14.2], [0.43, 4.53, 14.19], [-0.47, 1.66, 14.33], [-1.71, 6.76, 14.2], [-2.52, 3.84, 14.26], [-4.62, 5.96, 14.36], [5.48, 3.12, 16.16], [3.38, 5.3, 16.16], [2.54, 2.4, 16.18], [1.27, 7.5, 16.13], [0.43, 4.57, 16.12], [-0.43, 1.67, 16.2], [-1.69, 6.77, 16.12], [-2.53, 3.85, 16.16], [-4.63, 6.02, 16.22], [-0.42, 7.98, 16.75], [3.8, 3.61, 16.79], [-3.36, 7.26, 16.79], [1.68, 5.79, 16.75], [0.85, 2.88, 16.78], [2.52, 8.72, 16.78], [-1.26, 5.07, 16.75], [6.73, 4.34, 16.79], [4.64, 6.5, 16.8], [-0.42, 8.0, 18.66], [3.8, 3.62, 18.67], [-3.36, 7.27, 18.68], [1.68, 5.81, 18.66], [0.85, 2.9, 18.68], [2.53, 8.73, 18.68], [-1.26, 5.09, 18.65], [6.74, 4.36, 18.68], [4.64, 6.53, 18.69], [5.48, 3.14, 19.29], [3.37, 5.32, 19.29], [2.54, 2.41, 19.29], [1.26, 7.51, 19.26], [0.42, 4.6, 19.29], [-0.42, 1.68, 19.27], [-1.68, 6.78, 19.29], [-2.52, 3.88, 19.29], [-4.63, 6.06, 19.27], [1.25, 1.03, 12.22]], "top_of_the_easiest_route_A": [[5.02, 4.36, 23.67], [3.93, 6.62, 23.66], [2.53, 8.75, 23.65], [-1.42, 2.16, 23.68], [-2.51, 4.45, 23.75], [-3.72, 6.71, 23.68], [1.15, 2.27, 23.66], [-0.07, 4.35, 23.75], [-1.2, 6.51, 23.75], [3.81, 2.22, 23.67], [2.56, 4.34, 23.67], [1.36, 6.43, 23.68], [6.31, 2.04, 23.66], [5.48, 3.16, 21.19], [3.37, 5.35, 21.19], [2.53, 2.42, 21.19], [1.27, 7.54, 21.16], [0.42, 4.62, 21.19], [-0.42, 1.7, 21.16], [-1.68, 6.8, 21.19], [-2.52, 3.89, 21.19], [-4.64, 6.07, 21.16], [-0.42, 8.02, 21.77], [3.8, 3.64, 21.85], [-3.37, 7.29, 21.77], [1.68, 5.84, 21.77], [0.85, 2.91, 21.77], [2.53, 8.75, 21.7], [-1.26, 5.1, 21.88], [-2.1, 2.18, 21.77], [4.64, 6.56, 21.77], [6.27, 3.64, 0.87], [5.04, 5.86, 0.89], [-5.08, 5.89, 0.85], [-0.06, 1.5, 0.85], [-1.31, 3.66, 0.93], [-2.58, 5.89, 0.93], [2.46, 1.53, 0.88], [1.24, 3.7, 0.89], [-0.01, 5.87, 0.93], [5.0, 1.48, 0.89], [3.76, 3.68, 0.9], [2.54, 5.88, 0.88], [1.24, 8.04, 0.85], [7.51, 2.98, 2.93], [-2.6, 2.98, 2.95], [-3.87, 5.17, 2.95], [1.19, 0.79, 2.94], [-0.06, 2.98, 2.95], [-1.33, 5.18, 2.96], [-2.61, 7.37, 2.96], [2.46, 2.99, 2.96], [1.21, 5.18, 2.96], [-0.07, 7.37, 2.96], [4.98, 2.98, 2.95], [3.72, 5.17, 2.95], [2.45, 7.37, 2.93], [-2.64, 4.48, 5.0], [-3.9, 6.66, 5.01], [1.16, 2.29, 5.0], [-0.1, 4.48, 5.02], [-1.37, 6.67, 5.03], [3.69, 2.29, 5.01], [2.42, 4.48, 5.02], [1.15, 6.67, 5.01], [6.21, 2.29, 5.0], [4.95, 4.48, 4.99], [3.67, 6.67, 4.99], [2.41, 8.86, 4.99], [-1.37, 2.29, 4.99], [-1.41, 3.79, 7.06], [-2.68, 5.97, 7.08], [2.4, 1.59, 7.06], [1.12, 3.78, 7.07], [-0.15, 5.96, 7.1], [4.92, 1.6, 7.09], [3.67, 3.79, 7.05], [2.37, 5.98, 7.07], [1.11, 8.15, 7.06], [6.18, 3.79, 7.03], [4.89, 5.99, 7.02], [-5.22, 5.97, 7.05], [-0.14, 1.59, 7.04], [-0.18, 3.07, 9.1], [-1.46, 5.26, 9.17], [-2.69, 7.46, 9.15], [2.42, 3.11, 9.08], [1.08, 5.26, 9.15], [-0.19, 7.44, 9.15], [4.91, 3.11, 9.12], [3.59, 5.31, 9.09], [2.33, 7.49, 9.16], [7.39, 3.07, 9.06], [-2.78, 3.12, 9.04], [-4.0, 5.28, 9.11], [1.1, 0.88, 9.07], [1.25, 2.41, 11.04], [-0.23, 4.51, 11.22], [-1.46, 6.7, 11.35], [3.66, 2.36, 11.23], [2.32, 4.6, 11.21], [1.05, 6.75, 11.27], [6.09, 2.32, 11.16], [4.73, 4.6, 11.2], [3.54, 6.82, 11.23], [2.32, 9.08, 11.22], [-1.73, 2.4, 11.01], [-2.81, 4.59, 11.25], [-3.96, 6.74, 11.17], [-0.36, 7.96, 13.58], [3.85, 3.6, 13.55], [3.02, 0.68, 13.59], [1.74, 5.75, 13.58], [0.81, 2.8, 13.72], [2.58, 8.69, 13.71], [-1.22, 5.07, 13.59], [6.91, 4.31, 13.64], [-4.15, 4.31, 13.57], [5.56, 3.12, 14.2], [3.43, 5.29, 14.24], [2.57, 2.38, 14.22], [1.32, 7.45, 14.26], [0.46, 4.55, 14.25], [-0.37, 1.56, 14.49], [-1.63, 6.77, 14.26], [-2.46, 3.82, 14.23], [-4.56, 6.02, 14.25], [5.53, 3.12, 16.12], [3.41, 5.3, 16.14], [2.57, 2.39, 16.14], [1.3, 7.48, 16.17], [0.46, 4.57, 16.16], [-0.38, 1.64, 16.31], [-1.64, 6.77, 16.16], [-2.48, 3.84, 16.14], [-4.59, 6.03, 16.16], [-0.38, 7.99, 16.76], [3.84, 3.6, 16.75], [-3.33, 7.26, 16.77], [1.73, 5.78, 16.77], [0.9, 2.89, 16.8], [2.58, 8.67, 16.82], [-1.23, 5.07, 16.76], [6.76, 4.34, 16.8], [4.68, 6.52, 16.76], [-0.4, 8.01, 18.67], [3.82, 3.62, 18.65], [-3.34, 7.27, 18.67], [1.71, 5.8, 18.67], [0.88, 2.9, 18.69], [2.56, 8.71, 18.7], [-1.24, 5.08, 18.66], [6.75, 4.36, 18.69], [4.66, 6.54, 18.66], [5.49, 3.14, 19.29], [3.39, 5.32, 19.28], [2.56, 2.41, 19.29], [1.28, 7.5, 19.27], [0.44, 4.6, 19.29], [-0.4, 1.68, 19.26], [-1.66, 6.78, 19.28], [-2.5, 3.88, 19.29], [-4.6, 6.05, 19.27], [-0.27, 2.18, 12.1]]}, "run_times": ["search for forms and paths on the learned potential PET-MAD, 19 runs (108 to 164 atoms): 2 to 509 s each on 8 vCPUs (AMD EPYC, Intel Xeon).", "search for forms and paths on the learned potential PET-MAD (164 atoms): 3,681 s on 16 vCPUs (AMD EPYC).", "force constants on the learned potential PET-MAD, from which DFT's optimiser starts, 10 runs (163 to 164 atoms): 48 to 263 s each on 8 vCPUs (AMD EPYC, Intel Xeon).", "r²SCAN relaxations of forms, paths and saddles in the DFT code, 17 runs (163 to 164 atoms): 10 to 95 s each on one H100.", "r²SCAN single point, with a search for lower electronic states, in the DFT code, 14 runs (108 to 164 atoms): 42 to 63 s each on one H100.", "PBEsol stresses of the perfect crystal, for its lattice, in the DFT code (1 atoms): 4 s on 16 vCPUs (AMD EPYC).", "PBEsol single point, with a search for lower electronic states, in the DFT code, 6 runs (108 to 164 atoms): 26 to 32 s each on one H100.", "RPBE stresses of the perfect crystal, for its lattice, in the DFT code (1 atoms): 5 s on 16 vCPUs (AMD EPYC).", "RPBE single point, with a search for lower electronic states, in the DFT code, 6 runs (108 to 164 atoms): 26 to 42 s each on one H100.", "r²SCAN single point, with a search for lower electronic states, in the DFT code (163 atoms): 42 s on one H200.", "PBEsol single point, with a search for lower electronic states, in the DFT code (163 atoms): 27 s on one H200.", "RPBE single point, with a search for lower electronic states, in the DFT code (163 atoms): 27 s on one H200.", "r²SCAN relaxations of forms, paths and saddles in the DFT code, 3 runs (108 to 109 atoms): 224 to 450 s each on 8 vCPUs (AMD EPYC, Intel Xeon).", "r²SCAN single point, with a search for lower electronic states, in the DFT code, 3 runs (108 to 109 atoms): 640 to 824 s each on 16 vCPUs (Intel Xeon, Intel Xeon 6975P-C).", "PBEsol single point, with a search for lower electronic states, in the DFT code, 3 runs (108 to 109 atoms): 385 to 488 s each on 16 vCPUs (Intel Xeon).", "RPBE single point, with a search for lower electronic states, in the DFT code, 3 runs (108 to 109 atoms): 516 to 832 s each on 16 vCPUs (AMD EPYC 9755, Intel Xeon)."]}